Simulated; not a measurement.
{"formula": "Sr2Au6GaSn", "space_group": "Pmmn", "property": "Bader charges", "method": {"name": "r²SCAN, with Bader's analysis of the density", "program": "our DFT code", "known_error": "In our tests on over 100 crystals, our DFT code's and VASP's mean charges of an element differed by 0.01 e in the median, and by about 0.3 e at most, in perchlorates, where our DFT code's match a calculation with all the electrons."}, "notes": ["Sites are numbered by element in the order of the structure's list, and are given only where an element's atoms differ by 0.05 e or more.", "A Bader charge is not an oxidation state: in a salt it's usually smaller, and in an alloy it also counts how the atoms share the space.", "Our own script averages the atoms' charges, and gives any maximum of the density on a bond between two like atoms of a non-metal or metalloid to those atoms.", "Electrons between the atoms, as in an electride, count as an atom's unless the density has a maximum there.", "The values leave out spin–orbit coupling."], "structure": {"origin_choice": 2, "cell": {"a": 5.794, "b": 8.966, "c": 9.21}, "sites": [["Sr", "4e", 0.25, 0.4998, 0.2299], ["Au", "4e", 0.25, 0.501, 0.6066], ["Au", "4f", 0.0067, 0.25, 0.9797], ["Au", "4f", 0.503, 0.25, 0.5095], ["Ga", "2a", 0.25, 0.25, 0.7499], ["Sn", "2b", 0.25, 0.75, 0.7758]], "relaxed_in": "r²SCAN", "starting_structure": "a calculated one from the Alexandria database"}, "values": {"mean_charges_e": {"Sr": 1.49, "Au": -0.65, "Ga": 0.55, "Sn": 0.33}, "charges_of_unlike_sites_e": {"Au1": -0.64, "Au2": -0.85, "Au3": -0.45}, "mean_basin_volumes_Å3": {"Sr": 19.9, "Au": 26.5, "Ga": 15.4, "Sn": 24.9}}, "ground_state": {"method": "r²SCAN", "program": "our DFT code", "energy_above_hull_meV_per_atom": 45, "magnetic_order": "none"}, "run_times": {"this_property": ["Our DFT code, r²SCAN single point with Bader charges (20 atoms, 180 k-points): 39 s on 16 vCPUs (Intel Xeon)."]}}